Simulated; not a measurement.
{"formula": "C21H13CdNO4", "space_group": "P-1", "property": "surface energy and band edges", "of": {"face": "(0 1 0)", "terminations": ["H, with H at 0.58 Å, C (out of C2H2) at 0.92 Å, half a plane of C at 1.24 Å, H (out of C2H2) at 1.55 Å, C (out of 3 C) at 1.79 Å, H at 2.17 Å, C at 2.43 Å, C (out of C3H) at 2.80 Å, C at 2.95 Å, C at 3.29 Å, half a plane of H at 3.62 Å, 2 H (out of COH2) at 3.80 Å, C at 3.95 Å, H at 4.28 Å, C2N at 4.48 Å, COH (out of CO2H) at 4.73 Å and 4 C at 5.41 Å beneath it as cut", "O (out of CO2H), with CO (out of COH2) at 0.87 Å, half a plane of H at 1.04 Å, C2H (out of C3H) at 1.92 Å, H at 2.10 Å, H at 2.67 Å, 2 C (out of 3 C) at 2.82 Å, C2H (out of C2H2) at 3.01 Å, half a plane of C at 3.34 Å, CH2 (out of C2H2) at 3.71 Å, 3 C at 3.91 Å, H at 4.27 Å, C at 4.52 Å and C3H at 4.84 Å beneath it as cut"]}, "method": {"name": "r²SCAN+rVV10 on a slab", "program": "dft"}, "notes": ["The cut isn't flat, but goes round some atoms.", "The cut breaks 3.4 Cd–O (2.29 to 2.51 Å) bonds per nm², for the two new faces together.", "The slab's two sides differ, so its energy and stress are their means, and any pair of numbers is in the order of the terminations.", "The slab is bare and stoichiometric. A learned potential (PET-OMat) chose its cut.", "The remaining notes are on the crystal's structure and ground state.", "The gap in r²SCAN+rVV10 is typically 20 to 30% too narrow, by our tests."], "caution": "Some of these results are doubtful; see the notes after them.", "structure": {"cell": {"a": 7.675, "b": 10.469, "c": 11.573, "alpha": 111.43, "beta": 94.89, "gamma": 106.32}, "sites": [["N", "2i", 0.1622, 0.3448, 0.1148], ["H", "2i", 0.0319, 0.327, 0.3797], ["H", "2i", 0.0654, 0.4766, 0.2534], ["H", "2i", 0.1093, 0.0973, 0.2994], ["H", "2i", 0.1701, 0.2544, 0.718], ["H", "2i", 0.209, 0.9236, 0.1279], ["H", "2i", 0.2861, 0.2551, 0.9052], ["H", "2i", 0.317, 0.8608, 0.9281], ["H", "2i", 0.3002, 0.7251, 0.7247], ["H", "2i", 0.3776, 0.1502, 0.5907], ["H", "2i", 0.3605, 0.0296, 0.8175], ["H", "2i", 0.3636, 0.7241, 0.517], ["H", "2i", 0.4176, 0.9618, 0.3989], ["H", "2i", 0.4781, 0.6183, 0.3228], ["Cd", "2i", 0.2576, 0.5198, 0.0392], ["C", "2i", 0.0509, 0.1654, 0.6512], ["C", "2i", 0.0786, 0.0581, 0.5446], ["C", "2i", 0.079, 0.2915, 0.2914], ["C", "2i", 0.0998, 0.3773, 0.221], ["C", "2i", 0.1224, 0.1662, 0.2476], ["C", "2i", 0.126, 0.8418, 0.33], ["C", "2i", 0.1586, 0.7267, 0.2201], ["C", "2i", 0.1841, 0.1254, 0.1325], ["C", "2i", 0.2039, 0.2193, 0.0676], ["C", "2i", 0.2263, 0.9959, 0.0793], ["C", "2i", 0.2584, 0.0627, 0.5225], ["C", "2i", 0.281, 0.9579, 0.4177], ["C", "2i", 0.2683, 0.1823, 0.9534], ["C", "2i", 0.2868, 0.9613, 0.9673], ["C", "2i", 0.309, 0.0559, 0.9047], ["C", "2i", 0.3678, 0.5508, 0.8345], ["C", "2i", 0.3615, 0.6497, 0.6665], ["C", "2i", 0.3968, 0.6489, 0.5522], ["C", "2i", 0.4067, 0.5516, 0.7113], ["C", "2i", 0.4778, 0.5499, 0.4777], ["C", "2i", 0.4853, 0.4542, 0.6403], ["O", "2i", 0.0245, 0.6323, 0.1317], ["O", "2i", 0.2824, 0.6302, 0.8955], ["O", "2i", 0.324, 0.7265, 0.2213], ["O", "2i", 0.4181, 0.4647, 0.8739]], "relaxed_in": "r²SCAN+rVV10", "starting_structure": "a measured one from the Crystallography Open Database", "slab": {"atoms": 240, "thickness_A": 27.5, "surface_cell": {"a": 7.67, "b": 11.57, "gamma": 85.1}}}, "values": {"mean_surface_energy_J_per_m2": null, "ionisation_energy_eV": null, "electron_affinity_eV": null}, "ground_state": {"method": "r²SCAN+rVV10", "program": "dft", "energy_above_hull_meV_per_atom": 168, "magnetic_order": "none"}, "notes_on_the_results": {"notes": ["As cut, the slab has an electric field inside, from a polar cut or from charge that passes between its sides, and it wasn't relaxed. Another termination of this face needn't have one. Such a field tilts a slab's levels, and makes its energy depend on its thickness. So its figures are unreliable, and none is given as a value."], "on_the_method": {"known_error": "None applies, since it gives no value."}}, "run_times": {"this_property": ["The learned potential PET-OMat, first guess at the structure, which DFT may not use (80 atoms): 76 s on 4 vCPUs (AMD EPYC).", "The learned potential PET-OMat, screening and relaxations of candidate slabs, 8 runs: from 9 s (at most 128 atoms) to 13 min (at most 200 atoms, 7 faces) on 16 vCPUs, summing to 41 min.", "r²SCAN+rVV10 relaxation in a fixed cell, 4 runs (4 k-points, cell with vacuum): from 83 s (160 atoms, 15 steps) to 11 min (240 atoms, 27 steps) on 16 vCPUs, summing to 19 min.", "r²SCAN+rVV10 single point, 25 runs: from 10 s (80 atoms, 16 k-points) to 21 min (240 atoms, 30 k-points, cell with vacuum) on 16 vCPUs, summing to 2.2 h.", "r²SCAN+rVV10 single point with band energies, 4 runs: from 18 s (80 atoms, 12 k-points, bands at 1 k-point) to 3.1 min (240 atoms, 4 k-points, bands at 14 k-points, cell with vacuum) on 16 vCPUs (Intel Xeon), summing to 6.4 min.", "HSE06 single point with band energies (80 atoms, 12 k-points, bands at 3 k-points): 2.2 min on 32 vCPUs (Intel Xeon).", "HSE06 single point, 2 runs (160 atoms, 4 k-points, cell with vacuum): 2.9 to 5.5 min each on 16 vCPUs.", "Together these used 56 vCPU-hours.", "These runs were for 8 cuts of its faces together."]}}